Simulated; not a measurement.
{"formula": "Sn3S", "space_group": "Pmm2", "property": "plasma frequency and Fermi velocity", "method": {"name": "r²SCAN+rVV10", "program": "The DFT code and BoltzTraP2 26.3.1", "known_error": "In our tests on 28 metals, its plasma frequencies missed the measured ones by 13% in the median and were mostly too high, most of all in the magnets Fe and FeSn, at 1.7 and 2.6 times the measured."}, "notes": ["BoltzTraP2 interpolated the bands from 324 irreducible k-points. The sums over the Fermi surface are at 300 K, without spin–orbit coupling. The plasma frequency is Drude's, unscreened. All electrons are taken to have one mean free path λ, which isn't calculated. Correlations that make electrons heavier are left out."], "values": {"plasma_frequency_eV": 5.61, "rms_fermi_velocity_1e5_m_per_s": 9.69, "resistivity_times_mean_free_path_1e-16_ohm_m2": 16.3, "lowest_plasma_frequency_eV": 5.31, "highest_plasma_frequency_eV": 6.13, "resistivity_times_mean_free_path_along_best_axis_1e-16_ohm_m2": 15.8, "resistivity_times_mean_free_path_along_worst_axis_1e-16_ohm_m2": 17.1}, "structure": {"cell": {"a": 4.168, "b": 5.879, "c": 4.324}, "sites": [["Sn", "1a", 0, 0, 0], ["Sn", "1b", 0, 0.5, 0.111], ["Sn", "1c", 0.5, 0, 0.5132], ["S", "1d", 0.5, 0.5, 0.4954]], "relaxed_in": "r²SCAN+rVV10", "starting_structure": "a calculated one from the Alexandria database"}, "ground_state": {"method": "r²SCAN+rVV10", "program": "dft", "energy_above_hull_meV_per_atom": 107, "magnetic_order": "none"}, "notes_on_the_results": {"notes": ["The plasma frequency is 6.13 eV along b, 5.34 along c and 5.31 along a, with a root mean square of 5.61.", "The resistivity times λ is 15.8 × 10⁻¹⁶ Ω m² along b, 16.1 along a and 17.1 along c, with a harmonic mean of 16.3."]}, "run_times": {"this_property": ["r²SCAN+rVV10 single point with band energies (4 atoms, 420 k-points, bands at 128 k-points): 12 s on 4 vCPUs (AMD EPYC).", "r²SCAN+rVV10 single point with band energies, 2 runs (4 atoms, 420 k-points): 8 s (bands at 324 k-points) and 9 s (bands at 320 k-points) on 16 vCPUs (AMD EPYC).", "BoltzTraP2, band interpolation and Boltzmann transport, 2 runs (4 atoms, 3 bands): 8 s (128 irreducible k-points) and 8 s (324 irreducible k-points) on 4 vCPUs (Intel Xeon).", "Together these used 6.4 vCPU-minutes."]}}